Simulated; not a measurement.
{"formula": "Mg2NiRhP2", "space_group": "Ibam", "property": "orbital make-up of the electronic states", "method": {"name": "r²SCAN, with Löwdin's projections of the states", "program": "our DFT code", "known_error": "In our tests on 61 crystals, our DFT code and VASP agreed within 0.05 eV on a centre and 1 point on a share nine times in ten, but another choice of orbitals often changes a share by 10 to 60% of itself, and typically moves a centre by 0.1 eV, or by 0.3 for an early metal's d and 0.7 for a metal's p."}, "notes": ["Our DFT code projects the states on free atoms' orbitals, made orthogonal by Löwdin's method, and our own script averages over energy, so counts and shares are approximate.", "A shell's centre is the mean energy of the middle 80% of its filled states, over all its element's atoms, and its marks are the means around their 10% and 90% points. Its count includes its share of the bonds, so a formally empty shell has one too.", "Energies are from the Fermi level, and states are counted down to −12 eV, or −17 for P 3p. A shell may have gaps between its marks, so its centre is a mean and needn't be a level. Weight in a distant band can pull a mark far out, and the centre too.", "Densities of states are of both spins, and are converged to about 5%, except beside narrow peaks and in dips. Those at the Fermi level are averaged over about 0.1 eV, so beside a steep edge they take in its tail.", "The rest of the states lies in shells that aren't named, such as most elements' outer s, or in no orbital, as between the atoms. Most metals' empty p shells aren't projected on, so their neighbours' counts and shares take in part of that weight."], "caution": "The crystal's structure or ground state is in some doubt; see the notes after the results.", "values": {"filled_shells": {"Ni 3d": {"electrons_per_atom": 8.9, "centre_eV": -2.46, "lower_mark_eV": -4.6, "upper_mark_eV": -0.8}, "Rh 4d": {"electrons_per_atom": 8.5, "centre_eV": -3.45, "lower_mark_eV": -6.1, "upper_mark_eV": -1.2}, "P 3p": {"electrons_per_atom": 4.3, "centre_eV": -4.57, "lower_mark_eV": -6.8, "upper_mark_eV": -1.1}}, "states_at_the_fermi_level_per_eV_per_atom": 0.48, "mean_states_per_eV_per_atom_in_ranges_from_the_fermi_level": {"−1.5 to 0 eV": 0.53, "−0.3 to 0 eV": 0.43, "0 to 0.3 eV": 0.5, "0 to 1.5 eV": 0.33}, "shares_at_the_fermi_level_percent": {"P 3p": 33, "Rh 4d": 26, "Ni 3d": 26, "the rest": 14}, "states_at_the_fermi_level_per_eV_per_atom_of_its_element": {"Ni 3d": 0.75, "Rh 4d": 0.76, "P 3p": 0.48}}, "structure": {"cell": {"a": 5.433, "b": 11.89, "c": 5.502}, "sites": [["Mg", "8j", 0.2467, 0.3342, 0], ["Ni", "4a", 0, 0, 0.25], ["Rh", "4b", 0.5, 0, 0.25], ["P", "8j", 0.2308, 0.1164, 0]], "relaxed_in": "r²SCAN", "starting_structure": "a calculated one from the Alexandria database"}, "ground_state": {"method": "r²SCAN", "program": "our DFT code", "energy_above_hull_meV_per_atom": 99, "magnetic_order": "antiferromagnetic", "kind_of_order_is_decided_in_this_method": false}, "notes_on_the_results": {"notes": ["Within 1.5 eV of the Fermi level the density of states, per eV and atom and averaged over about 0.1 eV, is highest (0.70) at −0.60 eV. Within 1.5 eV of the Fermi level it is lowest (0.016) at the upper end of that range.", "The remaining notes are on the crystal's structure and ground state.", "The magnetic order is undecided, since the lowest states are too close to rank with confidence. DFT often gives a metal weak moments that the real one lacks, so this one's may not be real."]}, "run_times": {"this_property": ["Our DFT code, r²SCAN single point with density of states (24 atoms, 147 k-points, 864-point k-mesh for the density of states, spin-polarised): 98 s on 16 vCPUs (AMD EPYC)."]}}